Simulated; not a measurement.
{"subject": "Diffusion of one Al adatom on bare GaN(10-10)", "series": ["Adatoms on bare GaN(10-10), in which the adatom changes", "Al adatoms on bare faces of compounds and semiconductors, in which the substrate changes"], "substrate": "The cell has Ga₄₈N₄₈ and one adatom, in 10.85 × 10.35 Å at 118°, and is 24.6 Å high. The slab was cut from the bulk crystal, with 4 bilayers and a bare, relaxed back. The lowest 2 are held. Its lattice constants are r²SCAN+rVV10's. The clean slab was relaxed in each semilocal method, also from one random shake, which found nothing lower by over 0.02 eV.", "method": {"r²SCAN+rVV10": "Plane-wave PAW in the DFT code, with a cutoff of 510 eV (the middle of a smooth one), 2 × 2 k-points centred on Γ, Gaussian smearing of 0.01 eV extrapolated to zero, and a dipole correction. Spin is collinear, with a free moment. Each site and saddle is converged to 0.03 eV/Å on DFT's own forces, and each saddle's DFT curvature along its path is negative or nearly zero, unless a doubt says otherwise. Forces had an SCF tolerance of 1e-6 eV an atom, which is looser than the default. Each energy had the default, and the program's search for lower electronic states.", "rev-vdW-DF2": "Converged in the same way in the same cell, with a cutoff of 510 eV. r²SCAN+rVV10's points didn't give its barriers, so it had a search of its own, from those paths.", "PBEsol": "Converged in the same way in the same cell, with a cutoff of 510 eV. r²SCAN+rVV10's points didn't give its barriers, so it had a search of its own, from those paths.", "HSE06+D3(BJ)": "Single points on r²SCAN+rVV10's structures, at 510 eV, with the search for lower electronic states. D3 has its published weights, under which its coefficients can jump along a path, so the barriers are HSE06's without it. Only each route's highest saddle was repeated.", "search": "The learned potential PET-MAD-S v1.6.0, corrected to this case's 98 r²SCAN+rVV10 points, proposed the structures. From 18 unlike places it found 3 sites and traced 6 paths between sites. Exchange with the surface's atoms isn't covered. Every energy here is DFT's, but which sites a saddle joins, and the stability of each point in other directions, rest on that corrected potential. Further rounds let routes stop at minima beneath the surface that lie above the lowest site, but DFT converged no lower route, so the sites and routes are the earlier rounds'.", "left_out": "The energies have no zero-point or thermal part, and no spin–orbit coupling. The cell is neutral, and the surface has no defects but those named."}, "known_errors": ["Against 87 measured barriers on flat faces, mostly of metals, r²SCAN+rVV10's median error is 26% (0.08 eV), more often too high than too low, which misses our mark of 20%. Between cases that share an adatom or a substrate and differ by over 0.1 eV, it has the right order in 169 of 186 pairs, with a mean error of 47% of the mean difference. The measurements have errors too, and those of different laboratories sometimes differ severalfold. Only 9 of them aren't on metals (Ge(001), Si(001), TiO2(110), graphene), and there the median error is 31% (0.09 eV), or 26% in PBEsol.", "Against 26 measured adsorption energies of metal atoms, nearly all on metals, r²SCAN+rVV10's median error is 26% (0.53 eV; always guessing the measured median gives 15%), and it binds too strongly in 21. That misses our mark of 10%.", "A harder search from other starts, begun on another potential, was made for 19 random cases of this sort (4 slower ones, on the less symmetric faces above all, had not ended, and may do worse). It changed 1 of 18 barriers by over 0.03 eV (+0.12 eV), and 3 more had a value in only one of the searches. Rearranged structures are only met by chance, and it met one over 0.1 eV below the usual search's lowest in 4 of those cases. In one its lowest site was 0.1 eV (3%) lower.", "Thicker or wider slabs of this sort weren't tried with an adatom."], "meanings": "An adsorption energy is from the clean slab and the free atom, and is negative where the atom binds. A barrier for hopping is the highest saddle on the lowest route that was found from the adatom's lowest site to a copy of it, less that site's energy. A structure counts as rearranged, and not as a site, if an atom of the slab has left its place, or if the adatom lies over 2 Å below where it would touch the slab from above (by covalent radii).", "doubts": ["Some of these results are doubtful; see the notes after them."], "energies_eV": {"barrier for hopping, in the easiest direction": {"r²SCAN+rVV10": 0.286, "rev-vdW-DF2": 0.352, "PBEsol": 0.311, "HSE06": 0.321}, "barrier for hopping, in any other direction": {"rev-vdW-DF2": 1.471, "PBEsol": 1.419}, "adsorption energy": {"r²SCAN+rVV10": -3.089, "rev-vdW-DF2": -2.898, "PBEsol": -2.955, "HSE06+D3(BJ)": -3.039}, "adsorption energy in the rearranged structure": {"r²SCAN+rVV10": -4.775}}, "not_found": ["r²SCAN+rVV10 has no barrier for hopping in any other direction, as it didn't converge on a saddle at the top of the path."], "agreement_between_methods": ["The barrier for hopping spans 0.066 eV among these 4 methods, or 21% of their mean size.", "The adsorption energy spans 0.191 eV among these 4 methods, or 6% of their mean size.", "They agree on the sign of each energy that more than one of them gives."], "rates_per_second": {"about": "At 25, 100, 250 and 400 °C, for crossing one copy of that saddle from the site that its barrier counts from, by transition-state theory with no tunnelling or recrossing. Every method takes r²SCAN+rVV10's prefactors, which treat the adatom alone, on a held slab, as a quantum harmonic oscillator. The prefactors haven't been checked against measurements, and an error of 0.1 eV in a barrier changes a rate 49-fold at 25 °C and 5.6-fold at 400 °C.", "hopping, in the easiest direction": {"prefactor": "3.9e12, 3.8e12, 3.8e12, 3.8e12 (from vibrations of 3.0, 5.9 and 10.6 THz at the site, and 4.8 and 10.3 THz across the saddle)", "r²SCAN+rVV10": "5.7e7, 5.3e8, 6.7e9, 2.7e10", "rev-vdW-DF2": "4.4e6, 6.8e7, 1.5e9, 8.8e9", "PBEsol": "2.2e7, 2.4e8, 3.8e9, 1.8e10", "HSE06": "1.5e7, 1.8e8, 3.1e9, 1.5e10", "fastest_over_slowest": "13, 7.8, 4.3, 3.1"}, "hopping, in any other direction": {"prefactor": "3.9e12, 3.8e12, 3.8e12, 3.8e12 (assumed to be that for hopping in the easiest direction, so these rates may be tenfold off or more)", "rev-vdW-DF2": "5.3e-13, 5.2e-8, 2.6e-2, 3.7e1", "PBEsol": "4.0e-12, 2.6e-7, 8.1e-2, 9.0e1", "fastest_over_slowest": "7.6, 5, 3.2, 2.5"}}, "routes_in_r²SCAN+rVV10": {"barrier for hopping, in the easiest direction": "The route runs along [1-210]. On the corrected potential the route has 3 moves, of 1.2, 3.2 and 1.2 Å, and advances by (2.8, 1.5) Å."}, "sites_and_saddles_in_r²SCAN+rVV10": {"lowest site": {"nearest_neighbours_A": "1 N at 1.90, 1 Ga at 2.66", "height_over_the_clean_slab's_outermost_atom_A": 1.66, "most_displaced_atom_of_the_slab": "Ga, by 0.46 Å", "adatom's_Bader_charge_e": 0.93, "adatom's_Hirshfeld_moment_muB": 0.55, "cell's_moment_muB": 1.0, "highest_filled_and_lowest_empty_level_at_the_sampled_k_points_from_the_vacuum_eV": {"r²SCAN+rVV10": [-4.51, -3.88], "HSE06+D3(BJ)": [-4.66, -3.49]}, "atoms_around_the_adatom_A": "Al 0.00 0.00 0.00; N 0.49 -0.90 -1.60; Ga -1.06 1.95 -1.47; Ga 1.62 0.45 -2.54; Ga -1.26 -1.11 -2.54; N 0.66 2.11 -2.56; N -2.13 0.60 -2.56; Ga 1.37 -2.52 -1.90; N 3.27 0.59 -1.65; N -2.28 -2.42 -1.65"}, "saddle of the hop in the easiest direction": {"energy_over_the_lowest_site_eV": 0.286, "nearest_neighbours_A": "1 N at 1.90, 1 N at 2.42, 1 Ga at 2.57, 1 Ga at 2.73", "height_over_the_clean_slab's_outermost_atom_A": 1.58, "most_displaced_atom_of_the_slab": "Ga, by 0.48 Å", "adatom's_Bader_charge_e": 1.06, "adatom's_Hirshfeld_moment_muB": 0.4, "cell's_moment_muB": 1.0, "highest_filled_and_lowest_empty_level_at_the_sampled_k_points_from_the_vacuum_eV": {"r²SCAN+rVV10": [-4.66, -4.07], "HSE06+D3(BJ)": [-4.78, -3.72]}, "adatom's_rough_share_of_the_motion_along_the_path": 0.82, "atoms_around_the_adatom_A": "Al 0.00 0.00 0.00; N 0.85 0.68 -1.56; N -1.72 -0.80 -1.50; Ga 1.86 -1.10 -1.40; Ga -0.76 0.49 -2.58; Ga -0.93 -2.44 -1.84; N 0.82 -2.37 -2.52; Ga 2.03 1.96 -2.36; N -1.69 2.18 -2.50; Ga -0.67 3.64 -1.84"}, "other site 1": {"energy_over_the_lowest_site_eV": 0.139, "nearest_neighbours_A": "1 N at 1.86, 1 Ga at 2.57", "height_over_the_clean_slab's_outermost_atom_A": 1.87, "most_displaced_atom_of_the_slab": "Ga, by 0.43 Å", "adatom's_Bader_charge_e": 0.91, "adatom's_Hirshfeld_moment_muB": 0.34, "cell's_moment_muB": 1.0, "highest_filled_and_lowest_empty_level_at_the_sampled_k_points_from_the_vacuum_eV": {"r²SCAN+rVV10": [-4.79, -4.02]}, "atoms_around_the_adatom_A": "Al 0.00 0.00 0.00; N -0.08 0.15 -1.85; Ga 0.90 -1.65 -1.75; Ga -1.77 -0.10 -2.72; Ga 1.05 1.43 -2.72; N -2.84 -1.39 -1.86; N 2.71 1.62 -1.86; N -0.21 -2.91 -2.75; N 2.55 -1.41 -2.75; Ga -1.68 3.10 -2.13; Ga -1.98 -2.97 -2.12; Ga 3.58 0.05 -2.12; N -2.69 1.62 -2.76; N 0.11 3.13 -2.76"}, "rearranged structure": {"energy_over_the_lowest_site_eV": -1.686, "nearest_neighbours_A": "1 N at 1.81, 1 N at 1.82, 1 N at 1.83", "height_over_the_clean_slab's_outermost_atom_A": -0.28, "most_displaced_atom_of_the_slab": "Ga, by 3.47 Å, with its neighbours 1 N at 2.05, 1 Ga at 2.76, 2 Ga at 3.11 Å", "adatom's_Bader_charge_e": 2.44, "adatom's_Hirshfeld_moment_muB": 0.01, "cell's_moment_muB": 1.0, "highest_filled_and_lowest_empty_level_at_the_sampled_k_points_from_the_vacuum_eV": {"r²SCAN+rVV10": [-4.51, -3.85]}, "atoms_around_the_adatom_A": "Al 0.00 0.00 0.00; N -0.85 1.57 0.29; N -1.00 -1.41 -0.59; N 1.73 0.07 -0.59; Ga 1.45 0.66 -2.51; Ga -1.34 -0.86 -2.51; Ga 0.24 2.95 -0.60; Ga -2.60 1.40 -0.60; Ga -2.80 -1.48 0.02; Ga 2.77 1.54 0.02; Ga -0.06 -3.16 -0.51; Ga 2.69 -1.67 -0.51; N 1.61 -2.97 0.28; N 0.52 2.36 -2.46; N -2.26 0.85 -2.46; N 0.36 -0.67 -3.38; Ga -1.38 2.54 2.02; N -3.65 0.10 0.28; N 1.90 3.12 0.28; Ga -1.18 2.18 -3.36"}}, "in_the_other_searches": {"rev-vdW-DF2": {"lowest site": {"nearest_neighbours_A": "1 N at 1.92, 1 Ga at 2.70", "size_of_the_adatom's_moment_muB": 0.51}, "saddle of the easiest hop": {"nearest_neighbours_A": "1 N at 2.03, 1 N at 2.04, 1 Ga at 2.68, 1 Ga at 2.81, 1 Ga at 2.82", "size_of_the_adatom's_moment_muB": 0.43}}, "PBEsol": {"lowest site": {"nearest_neighbours_A": "1 N at 1.91, 1 Ga at 2.67", "size_of_the_adatom's_moment_muB": 0.52}, "saddle of the easiest hop": {"nearest_neighbours_A": "2 N at 2.03, 1 Ga at 2.65, 2 Ga at 2.76", "size_of_the_adatom's_moment_muB": 0.47}}}, "clean_surface": {"band_edges_on_a_Γ_centred_2x2_mesh_from_the_vacuum_eV": {"r²SCAN+rVV10": [-5.87, -3.9], "HSE06+D3(BJ)": [-6.27, -3.46]}, "the_same_at_the_k_points_of_the_adatom's_runs,_which_can_miss_the_edges": {"r²SCAN+rVV10": [-5.87, -3.91], "HSE06+D3(BJ)": [-6.27, -3.46]}}, "free_atom": {"moment_muB": {"r²SCAN+rVV10": 1.0, "rev-vdW-DF2": 1.0, "PBEsol": 1.0, "HSE06+D3(BJ)": 1.0}}, "notes_on_the_results": {"doubts": ["The search in r²SCAN+rVV10 ended with a site or path that DFT hadn't converged and that might change a barrier.", "The search met a structure in which the atom has gone beneath the surface, or displaced or reacted with its atoms, and which is 1.69 eV lower in r²SCAN+rVV10. So any barriers are those of a metastable adatom, and the barrier to that structure, which wasn't calculated, may be lower."]}, "run_times": ["r²SCAN+rVV10 relaxation of a clean slab (96 atoms): 100 s on 16 vCPUs (AMD EPYC).", "search for sites and paths on the learned potential PET-MAD-S v1.6.0 (97 atoms): 253 s on 8 vCPUs (AMD EPYC).", "r²SCAN+rVV10 single points that steer the search in the DFT code, 13 runs (97 atoms): 52 to 269 s each on 16 vCPUs (AMD EPYC, AMD EPYC 9755, Intel Xeon, Intel Xeon 6975P-C, Intel Xeon Platinum 8488C).", "search for sites and paths on the learned potential PET-MAD-S v1.6.0, corrected to the DFT points so far, 24 runs (97 atoms): 167 to 1,282 s each on 8 vCPUs (AMD EPYC, Intel Xeon).", "r²SCAN+rVV10 points that settle a minimum, and its search for lower states, in the DFT code, 3 runs (97 atoms): 360 to 677 s each on 16 vCPUs (AMD EPYC, AMD EPYC 9755).", "r²SCAN+rVV10 points that settle a saddle, and its search for lower states, in the DFT code, 8 runs (97 atoms): 269 to 5,357 s each on 16 vCPUs (AMD EPYC, AMD EPYC 9755, Intel Xeon, Intel Xeon 6975P-C).", "r²SCAN+rVV10 single point of a clean slab, with the search for lower states, in the DFT code (96 atoms): 75 s on 16 vCPUs (AMD EPYC).", "r²SCAN+rVV10 states of a free atom in the DFT code (1 atoms): 249 s on 8 vCPUs (AMD EPYC).", "r²SCAN+rVV10 single point of a clean slab, for its band edges, in the DFT code (96 atoms): 11 s on one H200.", "r²SCAN+rVV10 single points for the adatom's vibrations in the DFT code, 2 runs (97 atoms): 380 to 489 s each on 16 vCPUs (Intel Xeon).", "rev-vdW-DF2 relaxation of a clean slab, 2 runs (96 atoms): 28 to 140 s each on 16 vCPUs (AMD EPYC).", "rev-vdW-DF2 single point of a clean slab, with the search for lower states, in the DFT code (96 atoms): 91 s on 16 vCPUs (AMD EPYC).", "rev-vdW-DF2 states of a free atom in the DFT code (1 atoms): 164 s on 8 vCPUs (AMD EPYC).", "rev-vdW-DF2 points that settle a minimum, and its search for lower states, in the DFT code, 4 runs (97 atoms): 180 to 522 s each on 16 vCPUs (AMD EPYC, Intel Xeon).", "rev-vdW-DF2 points that settle a saddle, and its search for lower states, in the DFT code, 8 runs (97 atoms): 181 to 1,623 s each on 16 vCPUs (AMD EPYC, Intel Xeon).", "search for sites and paths on the learned potential PET-OMat-S v1.0.0, corrected to the DFT points so far (97 atoms): 463 s on 8 vCPUs (AMD EPYC).", "rev-vdW-DF2 single points that steer the search in the DFT code, 8 runs (97 atoms): 36 to 297 s each on 16 vCPUs (AMD EPYC, Intel Xeon).", "rev-vdW-DF2 points that settle a saddle, and its search for lower states, in the DFT code, 2 runs (97 atoms): 100 to 112 s each on one H100.", "rev-vdW-DF2 points that settle a minimum, and its search for lower states, in the DFT code (97 atoms): 83 s on one H100.", "PBEsol relaxation of a clean slab, 2 runs (96 atoms): 22 to 100 s each on 16 vCPUs (AMD EPYC).", "PBEsol single point of a clean slab, with the search for lower states, in the DFT code (96 atoms): 62 s on 16 vCPUs (AMD EPYC).", "PBEsol states of a free atom in the DFT code (1 atoms): 78 s on 8 vCPUs (AMD EPYC).", "PBEsol points that settle a minimum, and its search for lower states, in the DFT code, 3 runs (97 atoms): 165 to 514 s each on 16 vCPUs (AMD EPYC, AMD EPYC 9755, Intel Xeon).", "PBEsol points that settle a saddle, and its search for lower states, in the DFT code, 4 runs (97 atoms): 350 to 1,320 s each on 16 vCPUs (AMD EPYC, Intel Xeon, Intel Xeon 6975P-C).", "PBEsol single points that steer the search in the DFT code, 8 runs (97 atoms): 59 to 229 s each on 16 vCPUs (AMD EPYC, AMD EPYC 9755, Intel Xeon).", "HSE06+D3(BJ) single point of a clean slab, with the search for lower states, in the DFT code (96 atoms): 38 s on one H200.", "HSE06+D3(BJ) states of a free atom in the DFT code (1 atoms): 80 s on 8 vCPUs (AMD EPYC).", "HSE06+D3(BJ) single point of a clean slab, for its band edges, in the DFT code (96 atoms): 11 s on one H200.", "HSE06+D3(BJ) single points, with the search for lower states, in the DFT code (97 atoms): 2,370 s on 32 vCPUs (Intel Xeon)."]}